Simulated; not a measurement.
{"material": "Hf0.75Zr0.25O2 with uncompensated vacancies on 4.69% of the O sites, stress-free", "series": ["Hf0.75Zr0.25O2 with n uncompensated anion vacancies, in a cell of 32 formula units, stress-free: the number n changes", "Fluorite oxides with 3 uncompensated anion vacancies, in a cell of 32 formula units, stress-free: the host changes"], "method": "Plane-wave PAW DFT in our DFT code, with static nuclei, in a neutral periodic cell of 32 formula units, Hf24Zr8O61. Structures were searched with the learned potential PET-MAD, which also proposed the steps, and relaxed on r²SCAN+rVV10's forces at the k-point (¼, ¼, ¼). Values in r²SCAN, PBEsol and LDA are each relaxed again in that functional, on its own lattice, and HSE06's are single points on the r²SCAN+rVV10 structures. Energies, gaps and charges are taken on four k-points that include Γ, after a search for lower electronic states, which also tries spin in the main method, and in the others if the gap is narrow. A gap is between the last filled and the first empty level there, a defect's included. The smooth cutoff is centred at 570 eV, or 510 eV in HSE06. The cell's edges are free and its angles held. The polar phase's long axis is a, its polar and spacer layers alternate along b, and its polar axis is c. Space groups are those of the pure oxides. The starting state was tested for a plateau by relaxing its atoms further, towards 0.001 eV/Å, and then its cell if they moved, and any fall of over 0.5 meV per formula unit was kept. The reversed states and any minimum on a route weren't tested so. The cations are in one fixed quasi-random arrangement. Coordinations are Hoppe's effective ones, with their weighted bond lengths. The dopants' and vacancies' sites aren't searched again in the reversed state, so it can differ in energy. Uniform reversal is a climbing elastic band on which the rows of anions along c are held in step, as is the ions' net shift along a and b. The atoms are otherwise free. A barrier is its top over the starting state. That top wasn't tested for a second unstable direction, so a lower way may lie beside it. The polarisation is half the charge that a reversal moves along c, by Berry phases. Those phases, and the images' and the reversed state's energies, are at (¼, ¼, ¼). The steepest slope is the field along c at which the band's own path would run downhill throughout. Nothing is relaxed in a field, so it only estimates the intrinsic coercive field. Real films switch by nuclei and moving walls, at lower fields. The free path holds no atoms, and its barrier depends on the cell's size. It was searched with PET-MAD, on which its way between the saddles rests. The other methods have only the saddle that is highest in the main one. PET-MAD would relax an uncompensated vacancy as a charged one, so it searched with those filled, and DFT refined the summits with them empty. So a path that begins at such a vacancy wasn't looked for.", "known_errors": ["The checks against measurements give mean differences, for r²SCAN+rVV10 unless another method is named. Our marks were set beforehand. A value's is in brackets, and changes between compositions or stresses have to be within 50% of their size, with 80% going the right way.", "The polarisation by the tetragonal route, against spontaneous ones inferred from Y-doped HfO2 films: 12% off on 3 values (mark 20%). This met our marks.", "That polarisation, against √3 times the remanent one of (111) HfO2 films with Ce, Y or Zr: 2.1 times as large on 5 values (mark 20%); the changes are 46% off; 2 of 2 go the right way. This missed our marks. A remanent value counts only the part of a film that is polar and switches.", "The steepest slope of a uniform reversal's energy against its polarisation, on the route where it's least, against the coercive fields along c of (111) HfO2 films with Ce, Y or Zr: 7.7 times as large on 5 values (mark 50%). This missed our marks. Films switch by nuclei and moving walls.", "Barriers have no measured values. Other dopants weren't checked, nor the effects of vacancies or strain.", "VASP's r²SCAN+rVV10 differs by 4% on 22 barriers (of 74 meV per formula unit on average).", "In undoped crystals, on 24 barriers (of 106 meV per formula unit on average), the differences from the RPA are 5% for r²SCAN+rVV10, 7% for r²SCAN, 5% for PBEsol, 9% for LDA and 12% for HSE06.", "The free path is searched twice, the second time harder, and the lower sound one is kept. ", "Our DFT code warns that the Berry phases' mesh is coarse, but 2×2×4 k-points changed 15 polarisations by 0.3% at most.", "Another quasi-random arrangement of the dopants changed 48 uniform barriers by 11% on average, and 37 meV per formula unit at most."], "doubts": ["Some of these results are doubtful; see the notes after them."], "starting_state": {"r²SCAN+rVV10": {"a_b_c_A": [5.236, 5.026, 5.035], "volume_per_cation_site_A3": 33.13, "by_element": {"Hf": {"coordination": 6.6, "bond_A": 2.128, "bader_charge_e": 2.68}, "Zr": {"coordination": 5.9, "bond_A": 2.144, "bader_charge_e": 2.37}, "O": {"coordination": 3.4, "bond_A": 2.13, "bader_charge_e": -1.37}}, "mean_anion_shifts_from_fluorite_A": {"tetragonal_along_a": 0.358, "polar_along_c": 0.292, "antipolar_along_c": 0.288}}, "gap_eV": {"r²SCAN+rVV10": 1.17, "HSE06": 1.73}}, "uniform_reversal": {"by the tetragonal structure": {"motion": "The threefold oxygens go back through their fluorite sites, and the same layers end polar.", "barrier_meV_per_formula_unit": {"r²SCAN+rVV10": 66.2, "r²SCAN": 64.8, "PBEsol": 64.8, "LDA": 62.3, "HSE06": 62.4}, "polarisation_uC_per_cm2": {"r²SCAN+rVV10": 55.1, "r²SCAN": 53.1, "PBEsol": 56.0, "LDA": 58.5}, "steepest_slope_as_a_field_there_and_back_MV_per_cm": {"r²SCAN+rVV10": [13.5, 14.1], "PBEsol": [13.2, 13.9], "LDA": [13.3, 14.0]}, "reversed_state's_energy_meV_per_formula_unit": {"r²SCAN+rVV10": 5.1, "r²SCAN": 5.6, "PBEsol": 4.7, "LDA": 4.5}, "no_field": "In r²SCAN the band takes another way, or is too irregular for one.", "r²SCAN+rVV10": {"tetragonal_minimum": "yes", "anions'_mean_travel_against_the_cations_A": 0.593, "effective_charge_of_an_anion_over_that_travel_e": -2.02, "images": {"charge_switched_uC_per_cm2": [0.0, 6.9, 14.5, 23.5, 34.8, 43.0, 51.0, 61.9, 70.6, 76.6, 90.2, 101.2, 110.3], "energy_meV_per_formula_unit": [0.0, 7.0, 25.9, 48.6, 58.6, 56.6, 54.5, 57.9, 64.3, 66.4, 48.3, 17.6, 5.1], "largest_force_left_eV_per_A": 0.06}}, "top": {"r²SCAN+rVV10": {"a_b_c_A": [5.197, 5.053, 5.057], "volume_per_cation_site_A3": 33.2, "by_element": {"Hf": {"coordination": 6.2, "bond_A": 2.119, "bader_charge_e": 2.7}, "Zr": {"coordination": 5.9, "bond_A": 2.156, "bader_charge_e": 2.35}, "O": {"coordination": 3.2, "bond_A": 2.126, "bader_charge_e": -1.37}}, "mean_anion_shifts_from_fluorite_A": {"tetragonal_along_a": 0.296, "polar_along_c": -0.113, "antipolar_along_c": -0.08}}, "gap_eV": {"r²SCAN+rVV10": 1.08, "HSE06": 1.68}}}, "with the layers changing roles": {"motion": "The spacer layers turn polar as the polar ones turn into spacers. Halfway is the Pbcn structure, or the tetragonal one where the antipolar shift vanishes.", "barrier_meV_per_formula_unit": null, "polarisation_uC_per_cm2": {"r²SCAN": 52.7}, "no_polarisation": {"r²SCAN+rVV10": "The gap falls under 0.15 eV on this route.", "PBEsol": "The gap falls under 0.15 eV on this route.", "LDA": "The gap falls under 0.15 eV on this route."}, "reversed_state's_energy_meV_per_formula_unit": {"r²SCAN+rVV10": 10.1, "r²SCAN": 10.4, "PBEsol": 9.9, "LDA": 8.9}, "no_field": "In r²SCAN the band takes another way, or is too irregular for one.", "antipolar_shift_near_halfway_A": {"r²SCAN+rVV10": 0.01, "r²SCAN": 0.02, "PBEsol": 0.02, "LDA": 0.01}, "r²SCAN+rVV10": {"images": {"energy_meV_per_formula_unit": [0.0, 0.4, 6.0, 11.4, 18.6, 28.4, 41.9, 62.3, 92.1, 93.9, 88.4, 68.0, 88.8, 63.8, 73.1, 90.0, 88.3, 81.7, 72.0, 59.9, 45.9, 31.4, 19.2, 11.6, 10.1], "largest_force_left_eV_per_A": 2.6}}, "top": {"r²SCAN+rVV10": {"a_b_c_A": [5.147, 5.047, 5.048], "volume_per_cation_site_A3": 32.78, "by_element": {"Hf": {"coordination": 6.6, "bond_A": 2.142, "bader_charge_e": 2.7}, "Zr": {"coordination": 6.4, "bond_A": 2.172, "bader_charge_e": 2.39}, "O": {"coordination": 3.4, "bond_A": 2.148, "bader_charge_e": -1.38}}, "mean_anion_shifts_from_fluorite_A": {"tetragonal_along_a": 0.237, "polar_along_c": 0.023, "antipolar_along_c": 0.005}, "moment_muB": 2.0}, "gap_eV": {"r²SCAN+rVV10": 0.41, "HSE06": 0.92}}}, "across the cation planes": {"motion": "The threefold oxygens go on through a plane of cations, by the Pbcm structure. That moves charge the opposite way to the other two routes.", "barrier_meV_per_formula_unit": {"r²SCAN+rVV10": 134.9, "r²SCAN": 151.3, "PBEsol": 134.3, "LDA": 125.1, "HSE06": 168.3}, "polarisation_uC_per_cm2": {"r²SCAN+rVV10": 65.9, "r²SCAN": 67.4, "PBEsol": 65.3, "LDA": 64.7}, "steepest_slope_as_a_field_there_and_back_MV_per_cm": {"r²SCAN+rVV10": [14.8, 13.7], "r²SCAN": [16.1, 15.0], "PBEsol": [15.3, 14.1], "LDA": [14.9, 13.7]}, "reversed_state's_energy_meV_per_formula_unit": {"r²SCAN+rVV10": 10.7, "r²SCAN": 11.6, "PBEsol": 9.0, "LDA": 8.9}, "r²SCAN+rVV10": {"anions'_mean_travel_against_the_cations_A": 0.68, "effective_charge_of_an_anion_over_that_travel_e": -2.1, "images": {"charge_switched_uC_per_cm2": [0.0, 7.1, 17.3, 31.2, 48.0, 66.5, 84.0, 100.1, 113.8, 124.2, 131.7], "energy_meV_per_formula_unit": [0.0, 7.1, 33.0, 75.3, 117.1, 135.0, 119.0, 81.3, 42.7, 17.9, 10.7], "largest_force_left_eV_per_A": 0.08}}, "top": {"r²SCAN+rVV10": {"a_b_c_A": [5.269, 5.0, 4.869], "volume_per_cation_site_A3": 32.07, "by_element": {"Hf": {"coordination": 6.1, "bond_A": 2.115, "bader_charge_e": 2.66}, "Zr": {"coordination": 5.7, "bond_A": 2.138, "bader_charge_e": 2.39}, "O": {"coordination": 3.1, "bond_A": 2.109, "bader_charge_e": -1.36}}, "mean_anion_shifts_from_fluorite_A": {"tetragonal_along_a": 0.385, "polar_along_c": 0.616, "antipolar_along_c": 0.616}}, "gap_eV": {"r²SCAN+rVV10": 1.66, "HSE06": 2.19}}}}, "easiest_uniform_route": {"r²SCAN+rVV10": "by the tetragonal structure", "r²SCAN": "by the tetragonal structure", "PBEsol": "by the tetragonal structure", "LDA": "by the tetragonal structure", "HSE06": "by the tetragonal structure"}, "lowest_free_path_found": {"search": "PET-MAD relaxed 14 paths, towards 3 reversed states. The one that was kept, by its r²SCAN+rVV10 top, began as the route across the cation planes, taken by single rows of oxygen. It has 6 high summits in PET-MAD, of which r²SCAN+rVV10 refined 2.", "barrier_meV_per_formula_unit": {"r²SCAN+rVV10": 60.8}, "PET-MAD": {"deepest_well_on_the_way_under_both_polar_states_meV_per_formula_unit": 11}, "r²SCAN+rVV10": {"barrier_eV_per_cell": 1.95, "barrier_over_the_lowest_uniform_one": 0.92, "rows_of_oxygen_at_the_top": {"under a fifth of the way": 0, "on their way": 3, "over four fifths of the way": 5}}, "top": {"r²SCAN+rVV10": {"a_b_c_A": [5.233, 5.001, 5.012], "volume_per_cation_site_A3": 32.79, "by_element": {"Hf": {"coordination": 6.5, "bond_A": 2.127, "bader_charge_e": 2.67}, "Zr": {"coordination": 6.0, "bond_A": 2.141, "bader_charge_e": 2.37}, "O": {"coordination": 3.4, "bond_A": 2.126, "bader_charge_e": -1.36}}, "mean_anion_shifts_from_fluorite_A": {"tetragonal_along_a": 0.335, "polar_along_c": 0.799, "antipolar_along_c": 0.799}}, "gap_eV": {"r²SCAN+rVV10": 1.35, "HSE06": 1.86}}}, "changes": {"from": "Hf0.75Zr0.25O2, stress-free", "the barrier to uniform reversal by the tetragonal structure, in meV per formula unit": {"r²SCAN+rVV10": -7.2, "r²SCAN": -7.7, "PBEsol": -4.3, "LDA": -5.0, "HSE06": -7.3, "methods_agree_on_the_sign": "yes"}, "the barrier to uniform reversal across the cation planes, in meV per formula unit": {"r²SCAN+rVV10": -22.9, "r²SCAN": -20.3, "PBEsol": -27.0, "LDA": -32.0, "HSE06": -22.4, "methods_agree_on_the_sign": "yes"}, "the barrier on the lowest free path found, in meV per formula unit": {"r²SCAN+rVV10": 2.1, "methods_agree_on_the_sign": "yes among these, but there is no value in r²SCAN, PBEsol and LDA"}, "the polarisation that reverses by the tetragonal structure, in μC/cm²": {"r²SCAN+rVV10": 1.3, "r²SCAN": 1.0, "PBEsol": 1.6, "LDA": 1.8, "methods_agree_on_the_sign": "yes"}, "the polarisation that reverses across the cation planes, in μC/cm²": {"r²SCAN+rVV10": -1.9, "r²SCAN": -1.5, "PBEsol": -2.0, "LDA": -2.4, "methods_agree_on_the_sign": "yes"}}, "r²SCAN+rVV10_structure_at_the_top_by_the_tetragonal_structure": {"cell_A": [[10.394, 0.0, 0.0], [0.0, 10.106, 0.0], [0.0, 0.0, 10.114]], "fractional_positions": {"Hf": "0.9939 0.0074 0.0264; 0.0024 0.0100 0.5198; 0.0059 0.2494 0.7720; 0.9937 0.5045 0.5281; 0.0042 0.7524 0.2779; 0.2572 0.0067 0.7767; 0.2454 0.2514 0.0248; 0.2510 0.2497 0.5226; 0.2553 0.5062 0.7776; 0.2430 0.7477 0.5260; 0.4976 0.0025 0.0250; 0.5056 0.2440 0.2779; 0.5068 0.2495 0.7767; 0.4951 0.5007 0.0277; 0.4894 0.5026 0.5297; 0.5062 0.7403 0.2800; 0.5046 0.7456 0.7805; 0.7583 0.0033 0.2822; 0.7565 0.0033 0.7783; 0.7428 0.2459 0.0290; 0.7441 0.2453 0.5286; 0.7564 0.5022 0.7770; 0.7424 0.7481 0.0283; 0.7417 0.7460 0.5316", "Zr": "0.0114 0.2454 0.2818; 0.9941 0.5041 0.0226; 0.0016 0.7542 0.7745; 0.2551 0.9944 0.2654; 0.2474 0.5067 0.2650; 0.2473 0.7541 0.0255; 0.4913 0.9996 0.5246; 0.7600 0.5004 0.2787", "O": "0.1465 0.1265 0.1492; 0.1501 0.1130 0.6384; 0.1040 0.1200 0.8954; 0.0986 0.3794 0.1371; 0.1666 0.3521 0.3754; 0.0913 0.3609 0.6272; 0.1589 0.3647 0.8814; 0.1017 0.6139 0.3900; 0.1448 0.6153 0.6459; 0.1037 0.6245 0.9019; 0.0968 0.8671 0.1322; 0.1562 0.8665 0.3848; 0.0865 0.8585 0.6243; 0.1573 0.8676 0.8763; 0.3982 0.1232 0.1512; 0.3495 0.1242 0.3997; 0.3995 0.1333 0.6503; 0.3550 0.1354 0.8994; 0.3462 0.3835 0.1339; 0.4140 0.3759 0.3921; 0.3408 0.3894 0.6368; 0.4096 0.3883 0.8832; 0.3920 0.6343 0.1463; 0.3519 0.6264 0.3994; 0.3937 0.6362 0.6490; 0.3548 0.6319 0.8970; 0.4074 0.8813 0.3779; 0.3369 0.8887 0.6320; 0.4048 0.8842 0.8895; 0.6490 0.1111 0.1464; 0.6054 0.1132 0.3966; 0.6485 0.1150 0.6474; 0.6040 0.1193 0.8966; 0.5894 0.3578 0.1321; 0.6669 0.3539 0.3774; 0.5919 0.3619 0.6313; 0.6598 0.3642 0.8844; 0.6477 0.6158 0.1504; 0.6041 0.6108 0.4022; 0.6431 0.6169 0.6527; 0.6029 0.6189 0.9021; 0.5787 0.8561 0.1314; 0.6597 0.8595 0.3831; 0.5868 0.8603 0.6344; 0.6564 0.8665 0.8869; 0.8970 0.1340 0.1475; 0.8601 0.1363 0.3988; 0.8988 0.1295 0.6475; 0.8544 0.1359 0.8973; 0.8391 0.3906 0.1256; 0.9162 0.3938 0.3792; 0.8409 0.3861 0.6300; 0.9116 0.3909 0.8737; 0.9047 0.6358 0.1477; 0.8538 0.6386 0.3990; 0.8937 0.6292 0.6494; 0.8492 0.6352 0.8983; 0.8392 0.8861 0.1379; 0.9093 0.8927 0.3853; 0.8391 0.8799 0.6425; 0.9066 0.8893 0.8900"}}, "notes_on_the_results": {"doubts": ["A force of 2.26 eV/Å is left in the top of the route with the layers changing roles, so its energy isn't given.", "In r²SCAN, PBEsol and LDA, the top of the route with the layers changing roles didn't settle, so it has no value there.", "In r²SCAN the band with the layers changing roles doubles back, so its top isn't counted as this route's barrier.", "In images of the route with the layers changing roles, our DFT code warned of cancelled_moments, changed_order and no_initial_moments.", "The search for electronic states lowered the top of the route with the layers changing roles by 0.29 eV a cell in r²SCAN+rVV10 and 0.30 eV a cell in HSE06. The lower energy is used, but the atoms weren't relaxed again in that state.", "r²SCAN+rVV10 found no saddle near the free path's top, which was only relaxed across PET-MAD's path, and wasn't relaxed in other functionals."]}, "run_times": ["tighter r²SCAN+rVV10 relaxations of the phases in our DFT code, 4 runs (93 atoms): 52 to 400 s each on 8 vCPUs (AMD EPYC, Intel Xeon).", "one route's r²SCAN+rVV10 relaxations and elastic bands in our DFT code, with starts and steps from PET-MAD, 3 runs (93 atoms): 1,116 to 13,045 s each on 8 vCPUs (AMD EPYC).", "a search for paths with PET-MAD, and its r²SCAN+rVV10 saddles in our DFT code, 2 runs (93 atoms): 2,796 to 3,064 s each on 16 vCPUs (AMD EPYC).", "r²SCAN+rVV10 single points in our DFT code, with a search for lower electronic states and Bader charges (93 atoms): 2,316 s on 16 vCPUs (AMD EPYC).", "the phases, bands and saddle relaxed again in r²SCAN, in our DFT code, with steps from PET-MAD (93 atoms): 38,878 s on 8 vCPUs (AMD EPYC).", "tighter r²SCAN relaxations of the phases in our DFT code (93 atoms): 1,584 s on 8 vCPUs (Intel Xeon).", "r²SCAN single points in our DFT code, with a search for lower electronic states (93 atoms): 1,793 s on 16 vCPUs (AMD EPYC).", "the phases, bands and saddle relaxed again in PBEsol, in our DFT code, with steps from PET-MAD (93 atoms): 25,375 s on 8 vCPUs (AMD EPYC).", "tighter PBEsol relaxations of the phases in our DFT code (93 atoms): 192 s on 8 vCPUs (AMD EPYC).", "PBEsol single points in our DFT code, with a search for lower electronic states (93 atoms): 777 s on 16 vCPUs (AMD EPYC).", "the phases, bands and saddle relaxed again in LDA, in our DFT code, with steps from PET-MAD (93 atoms): 27,623 s on 8 vCPUs (AMD EPYC).", "tighter LDA relaxations of the phases in our DFT code (93 atoms): 496 s on 8 vCPUs (Intel Xeon).", "LDA single points in our DFT code, with a search for lower electronic states (93 atoms): 414 s on 16 vCPUs (AMD EPYC).", "HSE06 single points in our DFT code, with a search for lower electronic states (93 atoms): 334 s on one H200.", "r²SCAN+rVV10 single points in our DFT code, with a search for lower electronic states and Berry phases (93 atoms): 5,329 s on 16 vCPUs (AMD EPYC).", "r²SCAN single points in our DFT code, with a search for lower electronic states and Berry phases (93 atoms): 8,089 s on 16 vCPUs (AMD EPYC).", "PBEsol single points in our DFT code, with a search for lower electronic states and Berry phases (93 atoms): 3,980 s on 16 vCPUs (AMD EPYC).", "LDA single points in our DFT code, with a search for lower electronic states and Berry phases (93 atoms): 2,938 s on 16 vCPUs (AMD EPYC)."]}